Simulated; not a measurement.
{"formula": "Zr3Fe", "space_group": "C2/m", "property": "magnetic ordering temperature, exchange couplings and magnons", "method": {"name": "r²SCAN linear response, with a classical Monte Carlo", "program": "The DFT code and UppASD 6.0.2"}, "notes": ["These values belong to the calculated collinear order, which may well not be the real one, and another order would have others.", "The spins are turned slightly, with all the electrons free to relax, and the energy is mapped on E = −Σ J e·e over pairs of unit vectors, so a positive J favours parallel spins.", "The Curie–Weiss temperature is much rougher than an ordering temperature, and can have the wrong sign where couplings compete.", "A coupling's neighbours are the number of such pairs that an atom of its first site has, on average.", "An element's sites are numbered as they come in the structure.", "The remaining notes are on the crystal's structure and ground state.", "r²SCAN puts the magnetic metals Cr, Fe and Co too low in energy beside many of their compounds, so one that has been made can seem unstable, most of all where that element is among its competing phases.", "r²SCAN can give a metal moments that are too large, or that the real one lacks, and can choose the wrong order."], "caution": "Some of these results are doubtful; see the notes after them.", "structure": {"cell": {"a": 11.043, "b": 3.307, "c": 8.854, "beta": 91.85}, "sites": [["Zr", "4i", 0.0718, 0, 0.2599], ["Zr", "4i", 0.3594, 0, 0.4363], ["Zr", "4i", 0.3662, 0, 0.0535], ["Fe", "4i", 0.238, 0, 0.7635]], "relaxed_in": "r²SCAN", "starting_structure": "a measured one from the Crystallography Open Database"}, "values": {"neel_temperature_K": null, "mean_field_temperature_K": 461, "curie_weiss_temperature_K": 269, "model_keeps_the_order": true, "magnon_bandwidth_meV": 299, "fastest_magnon_speed_km_per_s": 66, "slowest_magnon_speed_km_per_s": 19, "mean_spins_with_what_they_induce_μB": {"Fe": 1.14}, "chief_couplings": [{"pair": "Fe–Fe", "distance_Å": 3.31, "neighbours": 2, "spins": "parallel", "J_meV": 23.1}, {"pair": "Fe–Fe", "distance_Å": 4.5, "neighbours": 2, "spins": "opposed", "J_meV": -5.2}, {"pair": "Fe–Fe", "distance_Å": 5.76, "neighbours": 4, "spins": "opposed", "J_meV": -1.7}, {"pair": "Fe–Fe", "distance_Å": 6.61, "neighbours": 2, "spins": "parallel", "J_meV": 7.6}, {"pair": "Fe–Fe", "distance_Å": 6.82, "neighbours": 2, "spins": "parallel", "J_meV": 4.9}, {"pair": "Fe–Fe", "distance_Å": 6.82, "neighbours": 1, "spins": "parallel", "J_meV": -1.3}, {"pair": "Fe–Fe", "distance_Å": 7.03, "neighbours": 1, "spins": "parallel", "J_meV": 10.7}, {"pair": "Fe–Fe", "distance_Å": 9.92, "neighbours": 2, "spins": "parallel", "J_meV": 2.9}]}, "ground_state": {"method": "r²SCAN", "program": "dft", "energy_above_hull_meV_per_atom": 77, "magnetic_order": "antiferromagnetic"}, "notes_on_the_results": {"notes": ["In this calculation it is a metal. The moments on Zr2 (0.23 μB) and Zr3 (0.37 μB) count as induced, and not as spins. Induced moments are by Hirshfeld's partitioning.", "All of one atom's couplings add up to: Fe +119 meV. In such a sum each counts as positive where it favours this order. The model fades them out between 12 and 24 Å, and each sum is of the faded ones, though the chief couplings are given whole. In the model, parallel spins lie 25 meV per spin above this order, with the structure held.", "In the model this order is stable against every small turn, so no spiral, canting or other order lies lower.", "In a classical Monte Carlo (UppASD) it orders at 352 K, against 461 K in mean field. In two directions or three the order has next to no stiffness against a slow twist, since its couplings are weak there, or cancel. The Monte Carlo's figure then rests on what little holds the order together, and on the shape of the sample that was simulated, so it isn't given as a value. Whether and where the real crystal orders would also depend on quantum fluctuations and on the anisotropy, which is left out.", "The magnons are from linear spin-wave theory without anisotropy. The higher magnons would be broadened by the electrons' spin flips. The model holds these small moments at a fixed size, so its magnons may be far off.", "The response is on a k-mesh of 375 points, with a smearing of 0.1 eV.", "A metal's distant couplings converge slowly. In our test on 142 metals of up to 16 atoms, by the force theorem, a k-mesh 1.5 times as fine, with the couplings faded out by 36 Å, changed the mean-field temperature by a median 1%. It changed those stiffnesses and magnon speeds that we would give as values by a median 3%, and one in ten by over 14%, and it reversed the order's stability against small turns in 9 of the metals.", "The remaining notes are on the crystal's structure and ground state.", "The crystal's relaxation began in space group Cmcm with 8 atoms in the primitive cell, and didn't keep that symmetry.", "Against the structure on which the magnetic orders were first compared, the lowest one's relaxation strains the crystal by up to 1.6% and shifts atoms by up to 0.12 Å."]}, "run_times": {"this_property": ["r²SCAN single point (16 atoms, 48 k-points, spin-polarised, light settings): 69 s on 4 vCPUs (Intel Xeon).", "r²SCAN single point with exchange couplings (16 atoms, 375 k-points, spin-polarised): 6.6 min on 60 vCPUs (Intel Xeon).", "UppASD, classical Heisenberg Monte Carlo temperature scan with the model's ground state and spin waves (4 spins and 1,420 couplings per cell, supercells of some thousands of spins): 5.5 min on 2 vCPUs (AMD EPYC).", "Together these used 6.9 vCPU-hours."]}}